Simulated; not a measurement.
{"formula": "CsLiSO4", "space_group": "Pnma", "property": "the elastic constants, and the bulk, shear and Young's moduli", "method": {"name": "small strains, starting from the crystal as relaxed in BEEF-vdW", "program": "VASP 6.6.1", "run_in": "BEEF-vdW", "as_run": ["VASP strained the relaxed crystal, in BEEF-vdW."], "in_general": "The cell is strained slightly along each independent direction, its atoms are relaxed, and the elastic constants are read from the stresses, in the ground state's own method and magnetic order. The moduli are Hill's means for a dense polycrystal at 0 K. They say how a perfect crystal gives at first, and nothing of when it yields or breaks. Our DFT code, VASP or ABINIT gives the forces and stresses, and our own scripts fit the constants to them. Outside our DFT code they also relax the atoms, and they correct VASP's stress for its cutoff."}, "notes": ["VASP strained the relaxed crystal, in BEEF-vdW."], "caution": "Some of these results are doubtful; see the notes after them.", "structure": {"cell": {"a": 8.986, "b": 5.555, "c": 9.728}, "sites": [["Cs", "4c", 0.0019, 0.25, 0.21], ["Li", "4c", 0.3245, 0.25, 0.9175], ["S", "4c", 0.2051, 0.25, 0.5828], ["O", "4c", 0.0402, 0.25, 0.5855], ["O", "4c", 0.2639, 0.25, 0.7258], ["O", "8d", 0.2391, 0.5314, 0.0094]], "relaxed_in": "BEEF-vdW", "starting_structure": "a measured one from the Crystallography Open Database"}, "values": {"bulk_modulus_in_GPa": null, "shear_modulus_in_GPa": null, "Young's_modulus_in_GPa": null}, "notes_on_the_results": {"notes": ["Stiffness: a strain of about 1% moves atoms by up to 0.31 Å, too far for the stresses to be taken as linear in it, so there are no reliable elastic constants. The crystal is very soft along that motion, or unstable. Atoms of the site O2 move furthest, one of them roughly along b, under the strain ε₁ = +1%, ε₄ = +1.5% (x along a and y in the plane of a and b).", "A linear fit to the stresses all the same gives, in GPa, C₁₁ = 33.5, C₁₂ = 14.9, C₁₃ = 18.0, C₂₂ = 61.3, C₂₃ = 26.6, C₃₃ = 60.7, C₄₄ = 12.2, C₅₅ = 16.0, C₆₆ = 10.5 (atoms relaxed under strains of about 1%, x along a and y in the plane of a and b). Hill's mean of those gives a bulk modulus of 28.7 GPa and a shear modulus of 13.7 GPa. These numbers may be far off, and don't count as results."]}, "run_times": {"this_calculation": ["The learned potential PET-OMat, finite-difference Hessian to precondition DFT's relaxation, 6 runs (28 atoms): 17 to 18 s each on 4 vCPUs (AMD EPYC), summing to 1.7 min.", "VASP, BEEF-vdW relaxation in a fixed cell for the elastic constants, 6 runs (28 atoms, 54 k-points): from 11 min (6 steps) to 46 min (19 steps) on 32 vCPUs, summing to 2.4 h.", "Together these used 78 vCPU-hours."]}}